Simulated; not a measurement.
{"formula": "Cs3AcV2S8", "space_group": "P-3m1", "property": "spin–orbit splittings at the band edges", "method": {"name": "r²SCAN with spin–orbit coupling", "program": "dft", "known_error": "In our tests on 11 semiconductors with no atom heavier than tellurium, r²SCAN's split-off energies were typically 5% under the measured ones (in Carrier and Wei, arXiv:cond-mat/0403409), while its gaps are usually too narrow, and its spin splittings have had only one test against measurement (Sakano et al., arXiv:1205.3005)."}, "notes": ["The bands, and so the gap, were made self-consistent with spin–orbit coupling, with no atom moved.", "The crystal has an inversion, which with time reversal keeps every level twofold, so no band's spins are split.", "The remaining notes are on the crystal's structure and ground state.", "The gap in r²SCAN+rVV10 is typically 20 to 30% too narrow, by our tests."], "structure": {"cell": {"a": 7.42, "c": 9.569}, "sites": [["Cs", "1a", 0, 0, 0], ["Cs", "2d", "1/3", "2/3", 0.3451], ["Ac", "1b", 0, 0, 0.5], ["V", "2d", "1/3", "2/3", 0.77], ["S", "2d", "1/3", "2/3", 0.9856], ["S", "6i", 0.1751, 0.8249, 0.6923]], "relaxed_in": "r²SCAN+rVV10", "starting_structure": "a calculated one from the Alexandria database"}, "values": {"r²SCAN_gap_without_the_coupling_eV": 1.61, "r²SCAN_gap_with_the_coupling_eV": 1.59, "valence_top_at": "M", "conduction_bottom_at": "Γ", "valence_spin_splitting_meV": 0, "valence_spin_splitting_coefficient_α_eV_Å": 0, "conduction_spin_splitting_meV": 0, "conduction_spin_splitting_coefficient_α_eV_Å": 0}, "ground_state": {"method": "r²SCAN+rVV10", "program": "dft", "energy_above_hull_meV_per_atom": 74, "magnetic_order": "none"}, "notes_on_the_results": {"notes": ["Without the coupling, the valence edge at M has three levels within 289 meV. With it, the second pair of levels there lies 270 meV lower than the first, and the third 294 meV lower. The closest fit to one threefold level has a split-off energy of 31 meV. That doesn't count as a value, since unrelated levels can fit so small an energy by chance.", "Without the coupling, the conduction edge isn't a threefold level that lies clear of the other bands, so it gets no split-off energy."]}, "run_times": {"this_property": ["r²SCAN single point, 2 runs (14 atoms): 22 s (18 k-points) and 56 s (100 k-points) on 4 vCPUs (Intel Xeon).", "r²SCAN single point with band energies, 2 runs (14 atoms, 18 k-points): 51 s (bands at 25 k-points) and 57 s (bands at 8 k-points) on 4 vCPUs (Intel Xeon).", "r²SCAN+SOC single point with band energies (14 atoms, 18 k-points, with a search for the band edges over many further k-points): 7.2 min on 16 vCPUs (Intel Xeon).", "Together these used 2.1 vCPU-hours."]}}